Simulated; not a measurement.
{"formula": "Y3Mg3CuAuZn", "space_group": "P-6", "property": "Mössbauer parameters", "of": {"nucleus": "197Au"}, "method": {"name": "r²SCAN", "program": "dft", "known_error": "Those of linear gold(I) were 11 to 38% too small, and those of square-planar gold(III) up to 1.9 mm/s off, most of all where the measured one is near zero."}, "notes": ["Spin–orbit coupling is left out, which can move the gradients at and beside Au. In our tests it moved some heavy elements' by next to nothing, and Bi's in Bi₂Se₃ by over half.", "The line was fitted to shifts from −1.47 to +2.45 mm/s, so one outside that range may be further off."], "values": {"sites": {"Au": {"isomer_shift_mm_per_s": null, "quadrupole_splitting_mm_per_s": 2.0, "Vzz_1e21_V_per_m2": 18.9, "asymmetry": 0, "Vzz_axis": "along c"}}}, "structure": {"cell": {"a": 7.555, "c": 4.048}, "sites": [["Y", "3j", 0.0039, 0.4121, 0], ["Mg", "3k", 0.2406, 0.2388, 0.5], ["Cu", "1a", 0, 0, 0], ["Au", "1d", "1/3", "2/3", 0.5], ["Zn", "1f", "2/3", "1/3", 0.5]], "relaxed_in": "r²SCAN", "starting_structure": "a calculated one from the Open Quantum Materials Database"}, "ground_state": {"method": "r²SCAN", "program": "dft", "energy_above_hull_meV_per_atom": 2, "magnetic_order": "none"}, "notes_on_the_results": {"notes": ["The parameters are for atoms at rest. Velocities are for the γ ray of 77.3 keV. The splitting has the sign of eQVzz, for the ground level's tabulated quadrupole moment Q of +547 mb (Stone, IAEA, INDC(NDS)-0833, 2021).", "At Au the isomer shift comes out as +6.66 mm/s.", "By Löwdin's projections in the DFT code, Au's d orbitals hold 9.61 electrons, and dxy + dx²−y² − (dxz + dyz)/2 − dz² is +0.02, with z along the axis of Vzz. These counts move charge from anions to cations, so they compare only between sites with like neighbours, and to about 0.03 electron. A positive imbalance makes Vzz more positive, but uneven p orbitals, which aren't counted, often outweigh it.", "The isomer shift is against a source in Pt, from the density at the nucleus by a straight line that is fitted to the measured shifts of 12 sites. It misses those by nearly a fifth of their range, so the shift isn't given as a value."]}, "run_times": {"this_property": ["r²SCAN single point with electric field gradients (9 atoms, 2,420 k-points): 3.6 min on 4 vCPUs (Intel Xeon).", "r²SCAN single point with electric field gradients on a coarser k-mesh as a check (9 atoms, 1,200 k-points): 84 s on 4 vCPUs (Intel Xeon).", "r²SCAN single point (9 atoms, 588 k-points): 42 s on 4 vCPUs (AMD EPYC).", "Together these used 23 vCPU-minutes."]}}